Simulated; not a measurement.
{"formula": "MoO2F2", "space_group": "Pmc2_1", "property": "Seebeck coefficient against doping and temperature", "of": {"carriers": "electrons"}, "method": {"name": "Boltzmann equation at a constant relaxation time, on r²SCAN's bands with spin–orbit coupling and without rVV10", "program": "The DFT code and BoltzTraP2 26.3.1", "known_error": "In our only tests with gaps over 1 eV in r²SCAN, on three oxides and TiCoSb, whose gaps reach 2.2 eV, it fell short of all 14 measured coefficients, typically by a third."}, "notes": ["BoltzTraP2 interpolated the bands from 289 k-points that symmetry leaves distinct, and misses further points near the edges by about 1 meV.", "Each mass is that of one parabolic band with as many electrons and the same conductivity or Seebeck coefficient.", "While one sign of carrier conducts, the coefficient depends on how the relaxation time changes with energy, and not on its length. The second set of values has scattering in proportion to the density of states, which in doped crystals missed measurements by more, nearly always falling short, and sometimes had the wrong sign.", "The highest power factor is sought among the dopings of 10¹⁷ to 10²¹ per cm³ that give the coefficient the carriers' own sign, and leave the Fermi level within 0.5 eV of the gap.", "Doping only moves the Fermi level in the static crystal's bands, which is crude at 10²¹ per cm³. Phonon drag and polarons are left out, and whether the crystal can be so doped or so heated isn't calculated.", "The remaining notes are on the crystal's structure and ground state.", "In a wide-gap oxide of Ti, V, Nb, Ta, Mo or W, the gap in r²SCAN+rVV10 is typically 0 to 15% below the measured edge of absorption, by our tests."], "caution": "Some of these results are doubtful; see the notes after them.", "values": {"net_doping_per_cm3": [1e+18, 1e+19, 1e+20, 1e+21], "seebeck_coefficient_microvolt_per_K": {"300 K": [-617, -419, -223, -48], "600 K": [-678, -479, -281, -87], "900 K": [-709, -511, -312, -114]}, "seebeck_coefficient_with_scattering_by_density_of_states_microvolt_per_K": {"300 K": [-606, -408, -218, -53], "600 K": [-682, -483, -286, -92], "900 K": [-713, -514, -316, -113]}, "seebeck_coefficient_by_axis_microvolt_per_K": {"a": {"300 K": [-538, -339, -145, 1], "600 K": [-604, -410, -216, -156], "900 K": [-852, -660, -484, -469]}, "b": {"300 K": [-613, -415, -222, -56], "600 K": [-685, -487, -290, -97], "900 K": [-720, -521, -323, -123]}, "c": {"300 K": [-619, -420, -223, -44], "600 K": [-674, -476, -277, -82], "900 K": [-705, -506, -308, -109]}}, "conductivity_over_relaxation_time_1e18_per_ohm_m_s": {"300 K": [0.023, 0.23, 2.3, 22], "600 K": [0.022, 0.22, 2.2, 22], "900 K": [0.022, 0.22, 2.2, 22]}, "conductivity_over_relaxation_time_by_axis_1e18_per_ohm_m_s": {"a": {"300 K": [2.1e-05, 0.0002, 0.0016, 0.0038], "600 K": [1.1e-05, 0.00011, 0.00095, 0.0045], "900 K": [1.1e-05, 0.00011, 0.0011, 0.015]}, "b": {"300 K": [0.019, 0.19, 1.9, 21], "600 K": [0.019, 0.19, 1.9, 21], "900 K": [0.02, 0.2, 2.0, 21]}, "c": {"300 K": [0.049, 0.49, 4.9, 46], "600 K": [0.048, 0.48, 4.8, 45], "900 K": [0.046, 0.46, 4.6, 44]}}, "fermi_level_above_the_conduction_band_bottom_eV": {"300 K": [-0.13, -0.07, 0.0, 0.15], "600 K": [-0.3, -0.18, -0.05, 0.15], "900 K": [-0.48, -0.3, -0.12, 0.14]}, "conductivity_mass_in_electron_masses": {"300 K": [1.2, 1.2, 1.2, 1.3], "600 K": [1.3, 1.3, 1.3, 1.3], "900 K": [1.3, 1.3, 1.3, 1.3]}, "seebeck_mass_in_electron_masses": {"300 K": [2.6, 2.6, 2.5, 1.6], "600 K": [2.1, 2.1, 2.0, 1.5], "900 K": [1.8, 1.8, 1.7, 1.4]}, "highest_power_factor_over_relaxation_time_1e10_W_per_m_K2_s": {"300 K": 12, "600 K": 23, "900 K": 33}, "doping_at_that_power_factor_per_cm3": {"300 K": 2e+20, "600 K": 4e+20, "900 K": 5e+20}, "seebeck_coefficient_at_that_power_factor_microvolt_per_K": {"300 K": -163, "600 K": -172, "900 K": -173}, "gap_of_these_bands_eV": 3.02}, "structure": {"cell": {"a": 6.38, "b": 3.944, "c": 7.793}, "sites": [["Mo", "2a", 0, 0.0614, 0], ["O", "2a", 0, 0.0063, 0.219], ["O", "2a", 0, 0.4935, 0.9765], ["F", "4c", 0.278, 0.0289, 0.4558]], "relaxed_in": "r²SCAN+rVV10", "starting_structure": "a calculated one from the Alexandria database"}, "ground_state": {"method": "r²SCAN+rVV10", "program": "dft", "energy_above_hull_meV_per_atom": 61, "magnetic_order": "none"}, "notes_on_the_results": {"notes": ["The bands have a gap of 3.02 eV, against a gap of 3.05 eV without spin–orbit coupling.", "Within 0.3 eV of their bottom, the conduction bands have minima at a point near k = (0, 0.07, 0) (2 valleys, in one spin–orbit branch) and at Γ (one valley, in one spin–orbit branch, 0.03 eV higher). Here k is in the reciprocal axes of the conventional cell. Valleys with a barrier of under 15 meV between them count as one. Where the coupling parts the spins, a valley that is named for a point may lie beside it.", "The values without an axis are for grains of all orientations side by side. It can conduct under 5% as well along a as it does at best, so the coefficient there is of little use.", "The remaining notes are on the crystal's structure and ground state.", "The crystal lies 61 meV per atom above another structure of this formula, one from Alexandria in space group Cmcm."]}, "run_times": {"this_property": ["r²SCAN single point, 2 runs (10 atoms): 8 s (54 k-points) and 14 s (200 k-points) on 4 vCPUs (AMD EPYC).", "r²SCAN single point with band energies, 3 runs (10 atoms, 54 k-points): from 9 s (bands at 18 k-points) to 20 s (bands at 87 k-points) on 4 vCPUs (AMD EPYC), summing to 38 s.", "r²SCAN+SOC single point with band energies, 3 runs (10 atoms, 54 k-points): from 9 s (bands at 45 k-points) to 39 s (bands at 110 k-points) on 16 vCPUs, summing to 70 s.", "BoltzTraP2, band interpolation and Boltzmann transport (10 atoms, 24 bands, 289 irreducible k-points): 7 s on 4 vCPUs (Intel Xeon).", "BoltzTraP2, band interpolation and search for valleys (10 atoms, 24 bands, 289 irreducible k-points): 2 s on 4 vCPUs (Intel Xeon).", "Together these used 23 vCPU-minutes."]}}